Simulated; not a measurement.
{"formula": "La2Si4CN6", "space_group": "Pnma", "property": "Seebeck coefficient against doping and temperature", "of": {"carriers": "electrons"}, "method": {"name": "Boltzmann equation at a constant relaxation time, on r²SCAN's bands with spin–orbit coupling", "program": "The DFT code and BoltzTraP2 26.3.1", "known_error": "In our only tests with gaps over 1 eV in r²SCAN, on three oxides and TiCoSb, whose gaps reach 2.2 eV, it fell short of all 14 measured coefficients, typically by a third. Our checks add no k-points between the lines that a note describes, so a value can occasionally be off by several times what they show, above all where many bands cross near an edge, as in a supercell."}, "notes": ["Each mass is that of one parabolic band with as many electrons and the same conductivity or Seebeck coefficient.", "The values without an axis are for grains of all orientations side by side.", "While one sign of carrier conducts, the coefficient depends on how the relaxation time changes with energy, and not on its length. The second set of values has scattering in proportion to the density of states, which in doped crystals missed measurements by more, nearly always falling short, and sometimes had the wrong sign.", "The highest power factor is sought among the dopings of 10¹⁷ to 10²¹ per cm³ that give the coefficient the carriers' own sign, and leave the Fermi level within 0.5 eV of the gap.", "Doping only moves the Fermi level in the static crystal's bands, which is crude at 10²¹ per cm³. Phonon drag and polarons are left out, and whether the crystal can be so doped or so heated isn't calculated.", "The remaining notes are on the crystal's structure and ground state.", "The gap in r²SCAN is typically 20 to 30% too narrow, by our tests."], "structure": {"cell": {"a": 10.179, "b": 6.014, "c": 10.551}, "sites": [["La", "4c", 0.05, 0.25, 0.1047], ["La", "4c", 0.4089, 0.25, 0.0612], ["Si", "4c", 0.0172, 0.25, 0.7399], ["Si", "4c", 0.2972, 0.25, 0.5758], ["Si", "8d", 0.2275, 0.0037, 0.3305], ["C", "4c", 0.2047, 0.25, 0.7369], ["N", "4c", 0.2693, 0.25, 0.2545], ["N", "4c", 0.4648, 0.25, 0.6069], ["N", "8d", 0.0548, 0.5206, 0.3335], ["N", "8d", 0.2225, 0.51, 0.9871]], "relaxed_in": "r²SCAN", "starting_structure": "a calculated one from the Materials Project"}, "values": {"net_doping_per_cm3": [1e+18, 1e+19, 1e+20, 1e+21], "seebeck_coefficient_microvolt_per_K": {"300 K": [-565, -368, -181, -45], "600 K": [-650, -452, -257, -81], "900 K": [-694, -496, -298, -112]}, "seebeck_coefficient_with_scattering_by_density_of_states_microvolt_per_K": {"300 K": [-516, -319, -135, -38], "600 K": [-604, -406, -214, -62], "900 K": [-654, -456, -260, -83]}, "seebeck_coefficient_by_axis_microvolt_per_K": {"a": {"300 K": [-544, -346, -157, -10], "600 K": [-612, -414, -218, -34], "900 K": [-648, -450, -252, -60]}, "b": {"300 K": [-569, -372, -186, -51], "600 K": [-658, -460, -266, -88], "900 K": [-702, -503, -306, -118]}, "c": {"300 K": [-596, -399, -207, -49], "600 K": [-671, -473, -276, -86], "900 K": [-712, -514, -316, -129]}}, "conductivity_over_relaxation_time_1e18_per_ohm_m_s": {"300 K": [0.021, 0.21, 2.0, 16], "600 K": [0.018, 0.18, 1.8, 15], "900 K": [0.016, 0.16, 1.6, 14]}, "conductivity_over_relaxation_time_by_axis_1e18_per_ohm_m_s": {"a": {"300 K": [0.017, 0.17, 1.5, 6.6], "600 K": [0.012, 0.12, 1.1, 5.7], "900 K": [0.0087, 0.086, 0.82, 4.8]}, "b": {"300 K": [0.038, 0.38, 3.7, 33], "600 K": [0.036, 0.36, 3.5, 31], "900 K": [0.033, 0.33, 3.2, 29]}, "c": {"300 K": [0.0068, 0.069, 0.74, 7.9], "600 K": [0.0075, 0.075, 0.76, 7.2], "900 K": [0.0073, 0.073, 0.73, 6.7]}}, "fermi_level_above_the_conduction_band_bottom_eV": {"300 K": [-0.11, -0.05, 0.03, 0.18], "600 K": [-0.27, -0.15, -0.02, 0.17], "900 K": [-0.45, -0.27, -0.09, 0.15]}, "conductivity_mass_in_electron_masses": {"300 K": [1.4, 1.4, 1.4, 1.8], "600 K": [1.5, 1.5, 1.6, 1.9], "900 K": [1.7, 1.7, 1.8, 2.1]}, "seebeck_mass_in_electron_masses": {"300 K": [1.7, 1.7, 1.8, 1.5], "600 K": [1.7, 1.7, 1.7, 1.4], "900 K": [1.6, 1.6, 1.6, 1.4]}, "highest_power_factor_over_relaxation_time_1e10_W_per_m_K2_s": {"300 K": 6.9, "600 K": 15, "900 K": 20}, "doping_at_that_power_factor_per_cm3": {"300 K": 2e+20, "600 K": 3e+20, "900 K": 4e+20}, "seebeck_coefficient_at_that_power_factor_microvolt_per_K": {"300 K": -136, "600 K": -165, "900 K": -175}, "gap_of_these_bands_eV": 2.74}, "ground_state": {"method": "r²SCAN", "program": "dft", "energy_above_hull_meV_per_atom": 0, "magnetic_order": "none"}, "notes_on_the_results": {"notes": ["The bands have a gap of 2.74 eV, against a gap of 2.74 eV without spin–orbit coupling. r²SCAN puts empty f bands too low and filled ones too high, so these results would be unreliable if the narrow f bands of La lay near a band edge, which this calculation doesn't tell.", "Within 0.3 eV of their bottom, the conduction bands have minima at Γ (one valley).", "The sums count the calculated bands' states within 1.2 eV of the band edges, with BoltzTraP2's limit on the Fermi function's argument (fd._FD_XMAX) set to 60. For the second set, our script finds the mean squared velocity at each energy in bins of 0.005 meV, on up to eight randomly shifted k-meshes.", "BoltzTraP2 interpolated the bands from 306 k-points that symmetry leaves distinct, and misses further points near the edges by about 2 meV. The crystal's lattice planes lie up to 10.6 Å apart, so each k-point near a band edge was put on a line of 16 across the zone, at right angles to those planes. As a check, the sums were repeated with lines of half as many, and with a Fourier series that is smoother from one line to the next, each time with other random shifts. That changes the given tables of Seebeck coefficients and conductivities by 4% or less, with a coefficient's size taken as at least 86 μV/K and at most 500."]}, "run_times": {"this_property": ["r²SCAN+SOC single point with band energies, 3 runs (52 atoms, 16 k-points): from 45 s (bands at 18 k-points) to 93 s (bands at 58 k-points) on 16 vCPUs (AMD EPYC), summing to 3.7 min.", "r²SCAN+SOC single point with band energies, 2 runs (52 atoms, 16 k-points, bands at 109 k-points): 4.2 to 4.4 min each on 16 vCPUs (Intel Xeon).", "BoltzTraP2, band interpolation and Boltzmann transport, 3 runs (52 atoms, 36 bands): from 15 s (165 irreducible k-points) to 21 s (306 irreducible k-points) on 4 vCPUs (Intel Xeon), summing to 55 s.", "BoltzTraP2, band interpolation and search for valleys (52 atoms, 36 bands, 94 irreducible k-points): 2 s on 4 vCPUs (AMD EPYC).", "Together these used 3.3 vCPU-hours."]}}